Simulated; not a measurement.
{"series": "Core levels after a step on several surfaces: ZrCl₄ dissociates at its bond to Cl", "what_changes": "the surface", "about": "These values are gathered from the members' own records, and the series may have further members that aren't given here. A pair of members is compared in the methods that have both. The methods disagree on it if two put it in opposite orders, each by more than any stated margin, and it's otherwise too close to tell if one is within that margin. Signs are counted likewise. A percentage is null where the mean size is within the margin. Agreement between methods doesn't show that they're right.", "quantities": [{"quantity": "Zr 3d5/2 binding energy from the clean face's vacuum level, in eV", "methods_and_checks": ["Plane-wave PAW DFT in VASP 6.6.1, as the difference of total energies with and without a core hole, corrected on a surface for the hole's periodic images. Each functional takes the same structure, which r²SCAN+rVV10 in our DFT code relaxed, mostly from a learned potential's proposal. Each element's binding energies are tied to one measured line, so the functionals' agreement on their size shows little, and it's their changes between members that test them. The runs have a frozen core, and on our test molecules r²SCAN's 2p shifts of Al, Si, P and S were on average 6 to 7% larger than all-electron PySCF's, by up to 0.6 eV, and some metals' were off by as large a share or more. A small shift whose initial- and final-state parts nearly cancel can be off by a larger one. A member with unlike atoms of an element gives the sort that its note names. Unless the quantity names an element, that atom can be of another element from one member to the next, as the one that binds comes first. Outside metals each face has its own zero, its vacuum level, so a change of binding energy between faces includes that of their potentials, and spectra wouldn't show it as it stands. Members can differ in their site and coverage, and their own records have the known errors."], "members": [{"member": "bare Ge(100), with buckled dimers (p(2×2))", "note": "3d5/2 of Zr in Cl3Zr, bonded to 3 Cl, and to 3 Ge of the surface; its own record has a doubt; its sort is unchecked against measurements. Its energy was slow to settle, probably as electrons drifted into a level that the hole pulls down, so every functional's value may include some or all of that transfer.", "r²SCAN": 185.59, "HSE06": 185.45, "PBEsol": 185.25}, {"member": "bare monoclinic HfO₂(-111)", "note": "3d5/2 of Zr in Cl3Zr, bonded to 3 Cl, and to 2 O of the surface; its sort is unchecked against measurements", "r²SCAN": 187.59, "HSE06": 187.65, "PBEsol": 187.19}], "agreement": {"margin": 0.1, "all methods": {"on_each_member's_sign": {"agree": 2, "disagree": 0}, "on_each_pair's_order": {"agree": 1, "disagree": 0}}, "HSE06 against r²SCAN": {"on_each_member's_sign": {"agree": 2, "disagree": 0}, "on_each_pair's_order": {"agree": 1, "disagree": 0}, "mean_difference": -0.04, "mean_absolute_difference_as_percent_of_the_mean_size": 0.1, "mean_absolute_difference_in_changes_between_members_as_percent_of_their_mean_size": 10.0}, "PBEsol against r²SCAN": {"on_each_member's_sign": {"agree": 2, "disagree": 0}, "on_each_pair's_order": {"agree": 1, "disagree": 0}, "mean_difference": -0.37, "mean_absolute_difference_as_percent_of_the_mean_size": 0.2, "mean_absolute_difference_in_changes_between_members_as_percent_of_their_mean_size": 3.0}}}, {"quantity": "Cl 2p3/2 binding energy from the clean face's vacuum level, in eV", "methods_and_checks": ["Plane-wave PAW DFT in VASP 6.6.1, as the difference of total energies with and without a core hole, corrected on a surface for the hole's periodic images. Each functional takes the same structure, which r²SCAN+rVV10 in our DFT code relaxed, mostly from a learned potential's proposal. Each element's binding energies are tied to one measured line, so the functionals' agreement on their size shows little, and it's their changes between members that test them. The runs have a frozen core, and on our test molecules r²SCAN's 2p shifts of Al, Si, P and S were on average 6 to 7% larger than all-electron PySCF's, by up to 0.6 eV, and some metals' were off by as large a share or more. A small shift whose initial- and final-state parts nearly cancel can be off by a larger one. A member with unlike atoms of an element gives the sort that its note names. Unless the quantity names an element, that atom can be of another element from one member to the next, as the one that binds comes first. Outside metals each face has its own zero, its vacuum level, so a change of binding energy between faces includes that of their potentials, and spectra wouldn't show it as it stands. Members can differ in their site and coverage, and their own records have the known errors."], "members": [{"member": "bare Ge(100), with buckled dimers (p(2×2))", "note": "2p3/2 of Cl, bonded to Ge of the surface; its sort is unchecked against measurements", "r²SCAN": 203.06, "HSE06": 203.01, "PBEsol": 203.02}, {"member": "bare monoclinic HfO₂(-111)", "note": "2p3/2 of Cl, bonded to 2 Hf of the surface; its sort is unchecked against measurements", "r²SCAN": 203.42, "HSE06": 203.41, "PBEsol": 203.47}], "agreement": {"margin": 0.1, "all methods": {"on_each_member's_sign": {"agree": 2, "disagree": 0}, "on_each_pair's_order": {"agree": 1, "disagree": 0}}, "HSE06 against r²SCAN": {"on_each_member's_sign": {"agree": 2, "disagree": 0}, "on_each_pair's_order": {"agree": 1, "disagree": 0}, "mean_difference": -0.03, "mean_absolute_difference_as_percent_of_the_mean_size": 0.0, "mean_absolute_difference_in_changes_between_members_as_percent_of_their_mean_size": 11.1}, "PBEsol against r²SCAN": {"on_each_member's_sign": {"agree": 2, "disagree": 0}, "on_each_pair's_order": {"agree": 1, "disagree": 0}, "mean_difference": 0.005, "mean_absolute_difference_as_percent_of_the_mean_size": 0.0, "mean_absolute_difference_in_changes_between_members_as_percent_of_their_mean_size": 25.0}}}, {"quantity": "shift from the substrate's own line, of a surface atom that the species has changed, in eV", "methods_and_checks": ["Plane-wave PAW DFT in VASP 6.6.1, as the difference of total energies with and without a core hole, corrected on a surface for the hole's periodic images. Each functional takes the same structure, which r²SCAN+rVV10 in our DFT code relaxed, mostly from a learned potential's proposal. Each element's binding energies are tied to one measured line, so the functionals' agreement on their size shows little, and it's their changes between members that test them. The runs have a frozen core, and on our test molecules r²SCAN's 2p shifts of Al, Si, P and S were on average 6 to 7% larger than all-electron PySCF's, by up to 0.6 eV, and some metals' were off by as large a share or more. A small shift whose initial- and final-state parts nearly cancel can be off by a larger one. A member with unlike atoms of an element gives the sort that its note names. Unless the quantity names an element, that atom can be of another element from one member to the next, as the one that binds comes first. Outside metals each face has its own zero, its vacuum level, so a change of binding energy between faces includes that of their potentials, and spectra wouldn't show it as it stands. Members can differ in their site and coverage, and their own records have the known errors."], "members": [{"member": "bare Ge(100), with buckled dimers (p(2×2))", "note": "3d5/2 of surface Ge bonded to 3 Ge, and to Cl of the species; its sort is unchecked against measurements", "r²SCAN": 0.43, "HSE06": 0.5, "PBEsol": 0.36}, {"member": "bare TiN(100)", "note": "2p3/2 of surface Ti bonded to 5 N, and to Cl of the species; the mean of 3 at 0.07 and 1 at 0.55 in r²SCAN; its sort is unchecked against measurements", "r²SCAN": 0.19, "RPBE": 0.15, "PBEsol": 0.15}, {"member": "bare monoclinic HfO₂(-111)", "note": "1s of surface O bonded to 2 Hf, and to Zr of the species; its sort is unchecked against measurements", "r²SCAN": 0.26, "HSE06": 0.27, "PBEsol": 0.21}], "agreement": {"margin": 0.1, "all methods": {"on_each_member's_sign": {"agree": 3, "disagree": 0}, "on_each_pair's_order": {"agree": 2, "disagree": 0, "too_close_to_tell": 1}}, "PBEsol against r²SCAN": {"on_each_member's_sign": {"agree": 3, "disagree": 0}, "on_each_pair's_order": {"agree": 2, "disagree": 0, "too_close_to_tell": 1}, "mean_difference": -0.0533, "mean_absolute_difference_as_percent_of_the_mean_size": 18.2, "mean_absolute_difference_in_changes_between_members_as_percent_of_their_mean_size": 12.5}, "HSE06 against r²SCAN": {"on_each_member's_sign": {"agree": 2, "disagree": 0}, "on_each_pair's_order": {"agree": 1, "disagree": 0}, "mean_difference": 0.04, "mean_absolute_difference_as_percent_of_the_mean_size": 11.6, "mean_absolute_difference_in_changes_between_members_as_percent_of_their_mean_size": 35.3}}}]}